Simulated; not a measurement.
{"material": "amorphous Si₀.₈Ti₀.₂O₂ on 4H-SiC", "family": "amorphous insulators on GaN and silicon carbide", "design": {"channel": "4H-SiC", "host": "Si", "guest": "Ti", "share": 0.2, "nitrogen": 0}, "what": "one cell of amorphous Si₀.₈Ti₀.₂O₂", "formula": "Ti8O80Si32", "method": "Quenched from the melt with the learned potential PET-MAD, which also gave the vibrations, and relaxed with its cell in r²SCAN (our DFT code). The gap with vibrations is from one snapshot, so its difference from the gap at rest is noisy. A gap is at Γ. It passes over one filled level for every 20 anions, and up to as many empty ones that are spread over fewer than ten atoms. The optical permittivity is from r²SCAN in VASP.", "check_against_measurements": {"summary": "Barriers for holes were compared with 18 photoemission values from three groups, mostly of simple oxides on GaN. A change of insulator within one group's values was 0.63 eV off, against 1.03 eV for predicting no change, but among the metal oxides alone it was hardly better than predicting no change. Barriers for electrons failed the same check (1.6 eV off, no better than no change), and oxynitrides, the interface's own dipole and the other properties are unchecked.", "properties": {"barrier for holes": {"bar": "missed, with an error in a change of 0.63 eV, where 0.5 was allowed and predicting no change gives 1.03", "least_change_taken_as_resolved": "0.65 eV"}}, "failed": {"barrier for electrons": "an error in a change of 1.63 eV, against a bar of 0.50 and 1.60 for predicting no change"}}, "known_limit": "Against 12 measured cases on GaN and SiC, ten of this method's conduction edges were within about 0.8 eV, as often high as low. MgO's was about 3 eV too low, and that of an oxide of Al and Ti 1.5 eV too high. So a change in the barrier for electrons between insulators was no better than predicting none.", "caveats": ["By our own rule, a cell is partly crystallised if its cations' strongest Bragg peak is over half a perfect crystal's. Glassy ones have 0.15 to 0.4 of it, and some lie between.", "The hybrid's gaps of these glasses can miss those of real films by about 2 eV either way. Silica's is 9.9 eV against a measured 8.9 (Afanas'ev and Stesmans, 2000), and MgO's barriers on GaN are 2.3 eV for holes and 0.1 for electrons, against a measured 1.2 and 2.8 (Supardan and colleagues, 2019)."], "quench_ps": 13.8, "partly_crystallised": false, "density_g_cm3": 2.37, "optical_permittivity_zz": 2.432, "gap_ev": {"r2scan": 4.71, "hse06": 6.052, "dielectric_dependent_pbe0": 8.572, "dielectric_dependent_pbe0_with_vibrations": 7.968}, "cations": {"Si": {"anions_around": 4.0, "median_bond_angstrom": 1.618}, "Ti": {"anions_around": 4.375, "median_bond_angstrom": 1.82}}, "largest_force_left_ev_angstrom": 0.025, "structure_from_learned_potential": {"lattice_angstrom": [[12.123, 0.0, 0.0], [0.0, 12.123, 0.0], [0.0, 0.0, 12.123]], "sites_fractional": [["O", 0.5775, 0.2181, 0.8374], ["Si", 0.3286, 0.9129, 0.226], ["O", 0.2939, 0.6464, 0.6889], ["O", 0.6706, 0.5239, 0.4511], ["Si", 0.787, 0.5965, 0.1947], ["O", 0.9691, 0.6647, 0.9455], ["Si", 0.5533, 0.345, 0.8661], ["O", 0.0187, 0.8182, 0.0873], ["O", 0.6565, 0.1026, 0.2795], ["Si", 0.7154, 0.895, 0.4975], ["O", 0.2364, 0.2914, 0.8728], ["O", 0.1619, 0.0098, 0.5972], ["O", 0.322, 0.5689, 0.0609], ["O", 0.1986, 0.147, 0.4401], ["O", 0.5262, 0.0078, 0.9918], ["O", 0.1129, 0.4426, 0.9714], ["O", 0.9342, 0.201, 0.1557], ["O", 0.4528, 0.6198, 0.8336], ["Si", 0.7945, 0.4838, 0.4203], ["Si", 0.8726, 0.6498, 0.8568], ["O", 0.7637, 0.9625, 0.8968], ["O", 0.7166, 0.1142, 0.7203], ["O", 0.0061, 0.0727, 0.3157], ["O", 0.2628, 0.7174, 0.8912], ["O", 0.544, 0.1736, 0.6211], ["Si", 0.7529, 0.4653, 0.986], ["Ti", 0.3843, 0.6837, 0.1345], ["O", 0.2117, 0.8751, 0.7505], ["Si", 0.6105, 0.2104, 0.2141], ["Si", 0.0591, 0.9258, 0.0214], ["O", 0.1878, 0.1982, 0.2152], ["Si", 0.2564, 0.8503, 0.8727], ["O", 0.3021, 0.622, 0.4706], ["Si", 0.7201, 0.8378, 0.9094], ["Si", 0.2493, 0.3151, 0.2053], ["O", 0.5257, 0.7328, 0.1104], ["O", 0.5675, 0.3044, 0.3], ["Si", 0.4401, 0.1701, 0.5396], ["O", 0.1596, 0.5084, 0.5826], ["Ti", 0.6216, 0.648, 0.5168], ["O", 0.9093, 0.0483, 0.7473], ["O", 0.9765, 0.9561, 0.9226], ["O", 0.8154, 0.3862, 0.6615], ["Ti", 0.4455, 0.9252, 0.4625], ["O", 0.5098, 0.6891, 0.4236], ["Ti", 0.1887, 0.5034, 0.0875], ["O", 0.6474, 0.3973, 0.9439], ["Si", 0.8223, 0.0775, 0.6501], ["O", 0.548, 0.4168, 0.7538], ["Si", 0.3324, 0.2761, 0.964], ["Si", 0.4444, 0.0838, 0.0652], ["O", 0.8185, 0.5144, 0.2943], ["O", 0.3387, 0.8895, 0.5619], ["O", 0.3342, 0.1424, 0.6158], ["O", 0.7059, 0.6969, 0.2295], ["Si", 0.1097, 0.3853, 0.6223], ["Si", 0.2234, 0.633, 0.5775], ["O", 0.8702, 0.5532, 0.5094], ["O", 0.9968, 0.3635, 0.5554], ["O", 0.5096, 0.1769, 0.1337], ["O", 0.0894, 0.4012, 0.7542], ["O", 0.8138, 0.3531, 0.4456], ["Si", 0.6452, 0.7806, 0.143], ["O", 0.1653, 0.2608, 0.6146], ["O", 0.7233, 0.7621, 0.5115], ["O", 0.4154, 0.88, 0.3229], ["O", 0.0484, 0.0237, 0.1121], ["O", 0.4388, 0.3482, 0.9317], ["O", 0.288, 0.333, 0.0771], ["O", 0.7083, 0.2512, 0.1327], ["Si", 0.7226, 0.9879, 0.26], ["Si", 0.999, 0.6882, 0.0737], ["Si", 0.5047, 0.9402, 0.8778], ["O", 0.8655, 0.1822, 0.5772], ["O", 0.1077, 0.6242, 0.112], ["O", 0.3034, 0.8089, 0.1463], ["O", 0.7234, 0.5278, 0.0994], ["O", 0.3602, 0.1477, 0.9823], ["O", 0.5926, 0.8392, 0.8679], ["O", 0.642, 0.9035, 0.1952], ["Si", 0.1725, 0.4092, 0.8573], ["Si", 0.5878, 0.1306, 0.738], ["O", 0.7926, 0.9683, 0.5795], ["Si", 0.2158, 0.8826, 0.6172], ["Ti", 0.8304, 0.5367, 0.6516], ["O", 0.5844, 0.9169, 0.5175], ["O", 0.5022, 0.5982, 0.6087], ["O", 0.6966, 0.6034, 0.6743], ["O", 0.3733, 0.6307, 0.2691], ["O", 0.4435, 0.0735, 0.4468], ["O", 0.7836, 0.5546, 0.8917], ["O", 0.5225, 0.0202, 0.773], ["O", 0.267, 0.5012, 0.8379], ["O", 0.8551, 0.3819, 0.0056], ["O", 0.1655, 0.7605, 0.5716], ["O", 0.8589, 0.1456, 0.9423], ["O", 0.1748, 0.425, 0.2178], ["Si", 0.2078, 0.1381, 0.573], ["Si", 0.4559, 0.3486, 0.3627], ["Si", 0.8771, 0.0307, 0.8764], ["Ti", 0.1551, 0.0903, 0.3124], ["O", 0.8353, 0.0098, 0.189], ["O", 0.438, 0.2876, 0.4792], ["O", 0.7231, 0.7891, 0.0335], ["O", 0.2186, 0.9583, 0.2862], ["O", 0.8996, 0.6481, 0.1502], ["O", 0.1792, 0.9078, 0.9658], ["O", 0.8008, 0.7606, 0.8367], ["Si", 0.953, 0.0739, 0.1937], ["Si", 0.8724, 0.3148, 0.5613], ["O", 0.9252, 0.609, 0.7412], ["O", 0.3759, 0.0115, 0.151], ["Si", 0.4091, 0.6039, 0.3939], ["Ti", 0.555, 0.5643, 0.7359], ["Si", 0.3197, 0.6208, 0.8165], ["Ti", 0.8354, 0.2426, 0.0546], ["O", 0.3807, 0.8958, 0.8823], ["O", 0.454, 0.478, 0.3901], ["O", 0.7547, 0.9332, 0.3759], ["O", 0.3538, 0.3162, 0.2849]]}, "structure_after_r2scan": {"lattice_angstrom": [[12.441, -0.293, 0.287], [-0.293, 11.56, -0.102], [0.287, -0.102, 12.495]], "sites_fractional": [["O", 0.56, 0.2156, 0.8211], ["Si", 0.3317, 0.9148, 0.2316], ["O", 0.3014, 0.6382, 0.6876], ["O", 0.6763, 0.5138, 0.4593], ["Si", 0.7766, 0.5915, 0.1928], ["O", 0.9592, 0.6461, 0.938], ["Si", 0.5574, 0.3444, 0.8685], ["O", 0.0058, 0.8194, 0.063], ["O", 0.6603, 0.1164, 0.2774], ["Si", 0.7133, 0.8986, 0.487], ["O", 0.2451, 0.2741, 0.8875], ["O", 0.1692, 0.9977, 0.5989], ["O", 0.3131, 0.577, 0.0644], ["O", 0.1876, 0.1443, 0.4439], ["O", 0.5302, 0.004, 0.9904], ["O", 0.1219, 0.4256, 0.9813], ["O", 0.9506, 0.2204, 0.1503], ["O", 0.4455, 0.634, 0.8286], ["Si", 0.7999, 0.4877, 0.418], ["Si", 0.8625, 0.6459, 0.8573], ["O", 0.7678, 0.9721, 0.9109], ["O", 0.6987, 0.0973, 0.7165], ["O", 0.0078, 0.0743, 0.3009], ["O", 0.2453, 0.7081, 0.8828], ["O", 0.5346, 0.1584, 0.6151], ["Si", 0.7464, 0.4599, 0.9888], ["Ti", 0.384, 0.6828, 0.1464], ["O", 0.2376, 0.8828, 0.7523], ["Si", 0.6234, 0.2224, 0.2063], ["Si", 0.0549, 0.9332, 0.0034], ["O", 0.2004, 0.1988, 0.2233], ["Si", 0.2585, 0.8483, 0.8734], ["O", 0.2989, 0.6088, 0.4774], ["Si", 0.7198, 0.8407, 0.9161], ["Si", 0.2624, 0.3232, 0.2093], ["O", 0.5243, 0.7324, 0.1186], ["O", 0.5754, 0.3228, 0.2852], ["Si", 0.4421, 0.1634, 0.5295], ["O", 0.1569, 0.4972, 0.6006], ["Ti", 0.6134, 0.6411, 0.5129], ["O", 0.893, 0.0525, 0.7439], ["O", 0.9829, 0.9669, 0.9052], ["O", 0.7913, 0.4023, 0.6456], ["Ti", 0.4512, 0.9029, 0.4578], ["O", 0.4979, 0.7058, 0.4378], ["Ti", 0.1811, 0.5064, 0.0927], ["O", 0.6536, 0.3694, 0.9493], ["Si", 0.8087, 0.0722, 0.6515], ["O", 0.5696, 0.4358, 0.7722], ["Si", 0.3405, 0.2743, 0.972], ["Si", 0.4569, 0.085, 0.0685], ["O", 0.8101, 0.5156, 0.2926], ["O", 0.3456, 0.877, 0.5611], ["O", 0.3299, 0.1557, 0.5995], ["O", 0.6978, 0.6943, 0.2281], ["Si", 0.1004, 0.3736, 0.6439], ["Si", 0.2261, 0.622, 0.5872], ["O", 0.8714, 0.5699, 0.5], ["O", 0.9861, 0.3641, 0.5884], ["O", 0.5313, 0.1842, 0.1239], ["O", 0.0941, 0.3807, 0.7745], ["O", 0.8324, 0.3558, 0.4428], ["Si", 0.6434, 0.7806, 0.1462], ["O", 0.1496, 0.2465, 0.6225], ["O", 0.7155, 0.7582, 0.4869], ["O", 0.4083, 0.8696, 0.3217], ["O", 0.045, 0.0325, 0.0958], ["O", 0.4434, 0.355, 0.9324], ["O", 0.3003, 0.3355, 0.0834], ["O", 0.7288, 0.2613, 0.1328], ["Si", 0.7274, 0.0004, 0.2592], ["Si", 0.9866, 0.6816, 0.0608], ["Si", 0.5043, 0.9293, 0.8824], ["O", 0.8466, 0.184, 0.58], ["O", 0.0896, 0.6219, 0.1041], ["O", 0.3045, 0.8083, 0.1492], ["O", 0.7116, 0.5148, 0.1045], ["O", 0.3721, 0.1437, 0.9936], ["O", 0.5987, 0.835, 0.8702], ["O", 0.6466, 0.9086, 0.2], ["Si", 0.1795, 0.3908, 0.8679], ["Si", 0.5732, 0.1186, 0.7289], ["O", 0.7905, 0.9586, 0.576], ["Si", 0.2276, 0.8758, 0.6237], ["Ti", 0.8163, 0.5585, 0.6372], ["O", 0.5871, 0.921, 0.5113], ["O", 0.5021, 0.5833, 0.6107], ["O", 0.6887, 0.6327, 0.6641], ["O", 0.3698, 0.6269, 0.2788], ["O", 0.4405, 0.0581, 0.4433], ["O", 0.763, 0.5576, 0.8972], ["O", 0.5086, 0.0034, 0.7736], ["O", 0.2731, 0.4875, 0.8374], ["O", 0.8605, 0.4001, 0.0008], ["O", 0.1683, 0.7493, 0.588], ["O", 0.8766, 0.1604, 0.9386], ["O", 0.1837, 0.4307, 0.2217], ["Si", 0.2056, 0.1334, 0.5705], ["Si", 0.4673, 0.3549, 0.3562], ["Si", 0.8809, 0.0385, 0.8733], ["Ti", 0.1526, 0.0897, 0.3156], ["O", 0.8379, 0.0247, 0.185], ["O", 0.4583, 0.2823, 0.4649], ["O", 0.7161, 0.7881, 0.035], ["O", 0.2204, 0.9582, 0.2863], ["O", 0.8857, 0.6471, 0.1396], ["O", 0.1764, 0.9131, 0.9563], ["O", 0.805, 0.7672, 0.8448], ["Si", 0.9595, 0.0858, 0.1842], ["Si", 0.8642, 0.3214, 0.5641], ["O", 0.9071, 0.6072, 0.739], ["O", 0.3926, 0.0169, 0.1634], ["Si", 0.4055, 0.6089, 0.3993], ["Ti", 0.554, 0.5827, 0.7373], ["Si", 0.3167, 0.6171, 0.8127], ["Ti", 0.8542, 0.2554, 0.0539], ["O", 0.3829, 0.8776, 0.9004], ["O", 0.4679, 0.4888, 0.3946], ["O", 0.7573, 0.9506, 0.3727], ["O", 0.3632, 0.33, 0.2851]]}, "run_times": ["r²SCAN and HSE06 on the channel's crystal in our DFT code (8 atoms): 8 s on 16 vCPUs (Intel Xeon).", "melt, quench and vibrations of the glass with PET-MAD, 6 runs (120 atoms): 1,881 to 2,859 s each on 4 vCPUs (AMD EPYC).", "r²SCAN relaxation of the glass in our DFT code, 6 runs (120 atoms): 203 to 392 s each on 16 vCPUs (AMD EPYC).", "levels of the glass in our DFT code, once with HSE06 and twice with dielectric-dependent PBE0, 6 runs (120 atoms): 291 to 526 s each on 16 vCPUs (AMD EPYC, Intel Xeon).", "melt and quench of the insulator on the channel with PET-MAD, 10 runs (285 atoms): 1,170 to 2,251 s each on 16 vCPUs (AMD EPYC).", "r²SCAN relaxation of the stack in our DFT code, 10 runs (381 atoms): 179 to 262 s each on 16 vCPUs (AMD EPYC, Intel Xeon)."]}